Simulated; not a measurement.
{"formula": "V2GaC", "space_group": "P6_3/mmc", "property": "core-level shift in X-ray photoemission", "of": {"line": "V 2p", "reference": "vanadium, in space group 229"}, "method": {"name": "r²SCAN without spin–orbit coupling, with a core electron lifted to the Fermi level on one atom in a supercell of 72 atoms, and the valence electrons relaxed (ΔSCF). Our own script subtracts the reference crystal's result", "program": "VASP 6.6.1", "known_error": "In our tests on 43 lines of metals it missed the measured shifts by 0.3 eV on average, and Pd's and Pt's in intermetallics were about 0.6 too high."}, "notes": ["A positive shift is a higher binding energy than the reference's. The initial-state part is from the level's depth in the ground state, and the screening part is positive where the hole is screened less well than in the reference. Satellites, vibrations and surfaces are left out.", "The level's depth is from the crystal's own cell, and the screening part from two runs of the supercell with the same settings, with the hole and without. There the hole's atom is a species of its own, and the others may have softer PAW files.", "The reference was calculated at its measured structure."], "structure": {"cell": {"a": 2.916, "c": 12.786}, "sites": [["V", "4f", "1/3", "2/3", 0.586], ["Ga", "2c", "1/3", "2/3", 0.25], ["C", "2a", 0, 0, 0]], "relaxed_in": "r²SCAN", "starting_structure": "a calculated one from the Materials Project"}, "values": {"binding_energy_from_the_fermi_level_eV": 512.97, "binding_energy_shift_eV": 0.87, "initial_state_part_eV": 0.87, "screening_part_eV": -0.01, "counted_from": "the Fermi level", "reference_counted_from": "the Fermi level"}, "ground_state": {"method": "r²SCAN", "program": "our DFT code", "energy_above_hull_meV_per_atom": 0, "magnetic_order": "none"}, "run_times": {"this_property": ["VASP, r²SCAN ground state with its core levels, 2 runs: 14 s (1 atom, 25×25×25 k-mesh) and 2.7 min (8 atoms, 1,156 k-points) on 16 vCPUs (AMD EPYC).", "VASP, r²SCAN ΔSCF core-level binding energy from a ground state and a core-hole run, 2 runs: 2.9 min (27 atoms, 4×4×4 k-mesh) and 16 min (72 atoms, 48 k-points) on 16 vCPUs (AMD EPYC).", "Together these used 5.9 vCPU-hours.", "Its runs, timed or not, include those on its reference."]}}